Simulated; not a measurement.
{"series": "H, at the dangling bond that H197 leaves in a stack of amorphous HfO₂ on monolayer MoS₂, and in stacks of the same bonding, by the sheet's metal", "what_changes": "the sheet's metal", "about": "These values are gathered from the members' own records, and the series may have further members that aren't given here. A pair of members is compared in the methods that have both. The methods disagree on it if two put it in opposite orders, each by more than any stated margin, and it's otherwise too close to tell if one is within that margin. Signs are counted likewise. A percentage is null where the mean size is within the margin. Agreement between methods doesn't show that they're right.", "quantities": [{"quantity": "the binding energy against the free atoms or radicals, in eV, with the Fermi level at mid-gap in the material that each member names", "methods_and_checks": [{"for": ["Mo: a dangling bond on O, backed by two Hf, with monolayer MoS₂"], "about": "Plane-wave PAW DFT, with waves that fade out about a cutoff of 510 eV and end at 561, the one k-point (¼, ¼, ¼) and 0.01 eV of Gaussian smearing. The meta-GGA r²SCAN and the screened hybrid HSE06 each relaxed all the atoms, at a fixed lattice. In this stack r²SCAN has rVV10 and HSE06 has D3(BJ), and the others have no dispersion. In the model that corrects for periodic images, the sheet has its bulk crystal's permittivities over one layer's spacing, and a further 0.6 Å of vacuum, with smoothed edges, parts it from the insulator on each side. That width was fitted to the far atoms' potentials in 58 charged states of such stacks with glasses, and in five with h-BN. The learned potential PET-MAD proposed the forms. Each defect is in its lowest held charge, and a group such as OH is whole unless a note says otherwise. A layer's band edges are calculated apart, in the same functional on a k-mesh, and lined up by the potential at its inner atoms. They are the bulk material's, and lack a thin layer's confinement, though a monolayer's are those of the lone sheet. A crystal's have r²SCAN's shift from spin–orbit coupling, which nothing else has, and a glass's lie in the tails of its bands. Against 10 measured activation energies of H₂'s reaction with dangling bonds and of the H's loss, with zero-point terms, HSE06 was 0.35 eV off on average (16% of their size). That missed our marks, but beat predicting no change between like cases. The others' mean misses were: HISS 0.36 eV (17%), r²SCAN 0.39 eV (18%). At the Si and Ge of a channel, its barriers counted from H₂ in the gas were on average 0.33 eV too low (21%), and its energies to free an H atom 0.48 eV too high (18%). Some of the measured barriers count from H₂ dissolved in the oxide, which could move that first error by 0.1 eV (6%) either way. Those are all in Si, SiGe, SiC or SiO₂, and no other material's, passivant's or step's energy was checked. r²SCAN's anharmonic X–H stretches were on average 2.6% from 12 measured ones, some of them on free surfaces. That failed our check, as it did no better between like cases than predicting no change. Against 10 measured levels of dangling bonds at Si and SiC under SiO₂, HSE06 was 0.58 eV off on average (28% of the gap). That failed our check, as it did no better between like cases than predicting no change. On Si its +1/0 levels were on average 0.31 eV too low (28%), and its 0/−1 levels 0.13 eV too high (12%). On SiC those of a C adatom over a second-layer C, which may not be the measured centre, were 2.01 eV too high (62%). Against 46 measured levels of main-group defects in bulk crystals, placed in the middle of such stacks' channels, HSE06 gave a value for 43, and was 0.13 eV off on average (7% of the gap). That missed our marks, but beat predicting no change between like cases. Against 24 measured levels of transition metals placed likewise, HSE06 was 0.18 eV off on average (13% of the gap). That passed our check. Against 9 measured levels in insulators, which are less surely assigned, HSE06 gave a value for 7, and was 0.54 eV off on average (8% of the insulator's calculated gap), mostly too low. That missed our marks, but beat predicting no change between like cases. Against 36 measured valence offsets at insulators, HSE06 was 0.73 eV off on average (36% of their size), mostly too low. That missed our marks, but beat predicting no change between like cases. HSE06's isotropic hyperfine couplings were a median of 22% from 9 measured ones. That missed our marks, but beat predicting no change between like cases."}, {"for": ["W: a dangling bond on O, backed by two Hf, with monolayer WS₂"], "about": "Plane-wave PAW DFT, with waves that fade out about a cutoff of 510 eV and end at 561, the one k-point (¼, ¼, ¼) and 0.01 eV of Gaussian smearing. The meta-GGA r²SCAN and the screened hybrid HSE06 each relaxed all the atoms, at a fixed lattice. In this stack r²SCAN has rVV10 and HSE06 has D3(BJ), and the others have no dispersion. In the model that corrects for periodic images, the sheet has its bulk crystal's permittivities over one layer's spacing, and a further 0.6 Å of vacuum, with smoothed edges, parts it from the insulator on each side. That width was fitted to the far atoms' potentials in 58 charged states of such stacks with glasses, and in five with h-BN. The learned potential PET-MAD proposed the forms. Each defect is in its lowest held charge, and a group such as OH is whole unless a note says otherwise. A layer's band edges are calculated apart, in the same functional on a k-mesh, and lined up by the potential at its inner atoms. They are the bulk material's, and lack a thin layer's confinement, though a monolayer's are those of the lone sheet. A crystal's have r²SCAN's shift from spin–orbit coupling, which nothing else has, and a glass's lie in the tails of its bands. Against 10 measured activation energies of H₂'s reaction with dangling bonds and of the H's loss, with zero-point terms, HSE06 was 0.35 eV off on average (16% of their size). That missed our marks, but beat predicting no change between like cases. The others' mean misses were: HISS 0.36 eV (17%), r²SCAN 0.39 eV (18%). At the Si and Ge of a channel, its barriers counted from H₂ in the gas were on average 0.33 eV too low (21%), and its energies to free an H atom 0.48 eV too high (18%). Some of the measured barriers count from H₂ dissolved in the oxide, which could move that first error by 0.1 eV (6%) either way. Those are all in Si, SiGe, SiC or SiO₂, and no other material's, passivant's or step's energy was checked. r²SCAN's anharmonic X–H stretches were on average 2.6% from 12 measured ones, some of them on free surfaces. That failed our check, as it did no better between like cases than predicting no change. Against 10 measured levels of dangling bonds at Si and SiC under SiO₂, HSE06 was 0.58 eV off on average (28% of the gap). That failed our check, as it did no better between like cases than predicting no change. On Si its +1/0 levels were on average 0.31 eV too low (28%), and its 0/−1 levels 0.13 eV too high (12%). On SiC those of a C adatom over a second-layer C, which may not be the measured centre, were 2.01 eV too high (62%). Against 46 measured levels of main-group defects in bulk crystals, placed in the middle of such stacks' channels, HSE06 gave a value for 43, and was 0.13 eV off on average (7% of the gap). That missed our marks, but beat predicting no change between like cases. Against 24 measured levels of transition metals placed likewise, HSE06 was 0.18 eV off on average (13% of the gap). That passed our check. Against 9 measured levels in insulators, which are less surely assigned, HSE06 gave a value for 7, and was 0.54 eV off on average (8% of the insulator's calculated gap), mostly too low. That missed our marks, but beat predicting no change between like cases. Against 36 measured valence offsets at insulators, HSE06 was 0.73 eV off on average (36% of their size), mostly too low. That missed our marks, but beat predicting no change between like cases. HSE06's isotropic hyperfine couplings were a median of 22% from 9 measured ones. That missed our marks, but beat predicting no change between like cases."}], "members": [{"member": "Mo: a dangling bond on O, backed by two Hf, with monolayer MoS₂", "note": "At mid-gap HSE06 has the charge −1 when bare, and 0 with the passivant.", "HSE06": 4.53, "HISS": 4.69, "r²SCAN": 4.29}, {"member": "W: a dangling bond on O, backed by two Hf, with monolayer WS₂", "note": "At mid-gap HSE06 has the charge −1 when bare, and 0 with the passivant.", "HSE06": 4.13, "HISS": 4.23, "r²SCAN": 3.94}], "agreement": {"margin": 0.05, "all methods": {"on_each_member's_sign": {"agree": 2, "disagree": 0}, "on_each_pair's_order": {"agree": 1, "disagree": 0}}, "HISS against HSE06": {"on_each_member's_sign": {"agree": 2, "disagree": 0}, "on_each_pair's_order": {"agree": 1, "disagree": 0}, "mean_difference": 0.13, "mean_absolute_difference_as_percent_of_the_mean_size": 3.0, "mean_absolute_difference_in_changes_between_members_as_percent_of_their_mean_size": 15.0}, "r²SCAN against HSE06": {"on_each_member's_sign": {"agree": 2, "disagree": 0}, "on_each_pair's_order": {"agree": 1, "disagree": 0}, "mean_difference": -0.215, "mean_absolute_difference_as_percent_of_the_mean_size": 5.0, "mean_absolute_difference_in_changes_between_members_as_percent_of_their_mean_size": 12.5}}}, {"quantity": "the energy that passivation takes up, in eV, with atoms exchanged with their elements and the Fermi level at mid-gap in the material that each member names", "methods_and_checks": [{"for": ["Mo: a dangling bond on O, backed by two Hf, with monolayer MoS₂"], "about": "Plane-wave PAW DFT, with waves that fade out about a cutoff of 510 eV and end at 561, the one k-point (¼, ¼, ¼) and 0.01 eV of Gaussian smearing. The meta-GGA r²SCAN and the screened hybrid HSE06 each relaxed all the atoms, at a fixed lattice. In this stack r²SCAN has rVV10 and HSE06 has D3(BJ), and the others have no dispersion. In the model that corrects for periodic images, the sheet has its bulk crystal's permittivities over one layer's spacing, and a further 0.6 Å of vacuum, with smoothed edges, parts it from the insulator on each side. That width was fitted to the far atoms' potentials in 58 charged states of such stacks with glasses, and in five with h-BN. The learned potential PET-MAD proposed the forms. Each defect is in its lowest held charge, and a group such as OH is whole unless a note says otherwise. A layer's band edges are calculated apart, in the same functional on a k-mesh, and lined up by the potential at its inner atoms. They are the bulk material's, and lack a thin layer's confinement, though a monolayer's are those of the lone sheet. A crystal's have r²SCAN's shift from spin–orbit coupling, which nothing else has, and a glass's lie in the tails of its bands. Against 10 measured activation energies of H₂'s reaction with dangling bonds and of the H's loss, with zero-point terms, HSE06 was 0.35 eV off on average (16% of their size). That missed our marks, but beat predicting no change between like cases. The others' mean misses were: HISS 0.36 eV (17%), r²SCAN 0.39 eV (18%). At the Si and Ge of a channel, its barriers counted from H₂ in the gas were on average 0.33 eV too low (21%), and its energies to free an H atom 0.48 eV too high (18%). Some of the measured barriers count from H₂ dissolved in the oxide, which could move that first error by 0.1 eV (6%) either way. Those are all in Si, SiGe, SiC or SiO₂, and no other material's, passivant's or step's energy was checked. r²SCAN's anharmonic X–H stretches were on average 2.6% from 12 measured ones, some of them on free surfaces. That failed our check, as it did no better between like cases than predicting no change. Against 10 measured levels of dangling bonds at Si and SiC under SiO₂, HSE06 was 0.58 eV off on average (28% of the gap). That failed our check, as it did no better between like cases than predicting no change. On Si its +1/0 levels were on average 0.31 eV too low (28%), and its 0/−1 levels 0.13 eV too high (12%). On SiC those of a C adatom over a second-layer C, which may not be the measured centre, were 2.01 eV too high (62%). Against 46 measured levels of main-group defects in bulk crystals, placed in the middle of such stacks' channels, HSE06 gave a value for 43, and was 0.13 eV off on average (7% of the gap). That missed our marks, but beat predicting no change between like cases. Against 24 measured levels of transition metals placed likewise, HSE06 was 0.18 eV off on average (13% of the gap). That passed our check. Against 9 measured levels in insulators, which are less surely assigned, HSE06 gave a value for 7, and was 0.54 eV off on average (8% of the insulator's calculated gap), mostly too low. That missed our marks, but beat predicting no change between like cases. Against 36 measured valence offsets at insulators, HSE06 was 0.73 eV off on average (36% of their size), mostly too low. That missed our marks, but beat predicting no change between like cases. HSE06's isotropic hyperfine couplings were a median of 22% from 9 measured ones. That missed our marks, but beat predicting no change between like cases."}, {"for": ["W: a dangling bond on O, backed by two Hf, with monolayer WS₂"], "about": "Plane-wave PAW DFT, with waves that fade out about a cutoff of 510 eV and end at 561, the one k-point (¼, ¼, ¼) and 0.01 eV of Gaussian smearing. The meta-GGA r²SCAN and the screened hybrid HSE06 each relaxed all the atoms, at a fixed lattice. In this stack r²SCAN has rVV10 and HSE06 has D3(BJ), and the others have no dispersion. In the model that corrects for periodic images, the sheet has its bulk crystal's permittivities over one layer's spacing, and a further 0.6 Å of vacuum, with smoothed edges, parts it from the insulator on each side. That width was fitted to the far atoms' potentials in 58 charged states of such stacks with glasses, and in five with h-BN. The learned potential PET-MAD proposed the forms. Each defect is in its lowest held charge, and a group such as OH is whole unless a note says otherwise. A layer's band edges are calculated apart, in the same functional on a k-mesh, and lined up by the potential at its inner atoms. They are the bulk material's, and lack a thin layer's confinement, though a monolayer's are those of the lone sheet. A crystal's have r²SCAN's shift from spin–orbit coupling, which nothing else has, and a glass's lie in the tails of its bands. Against 10 measured activation energies of H₂'s reaction with dangling bonds and of the H's loss, with zero-point terms, HSE06 was 0.35 eV off on average (16% of their size). That missed our marks, but beat predicting no change between like cases. The others' mean misses were: HISS 0.36 eV (17%), r²SCAN 0.39 eV (18%). At the Si and Ge of a channel, its barriers counted from H₂ in the gas were on average 0.33 eV too low (21%), and its energies to free an H atom 0.48 eV too high (18%). Some of the measured barriers count from H₂ dissolved in the oxide, which could move that first error by 0.1 eV (6%) either way. Those are all in Si, SiGe, SiC or SiO₂, and no other material's, passivant's or step's energy was checked. r²SCAN's anharmonic X–H stretches were on average 2.6% from 12 measured ones, some of them on free surfaces. That failed our check, as it did no better between like cases than predicting no change. Against 10 measured levels of dangling bonds at Si and SiC under SiO₂, HSE06 was 0.58 eV off on average (28% of the gap). That failed our check, as it did no better between like cases than predicting no change. On Si its +1/0 levels were on average 0.31 eV too low (28%), and its 0/−1 levels 0.13 eV too high (12%). On SiC those of a C adatom over a second-layer C, which may not be the measured centre, were 2.01 eV too high (62%). Against 46 measured levels of main-group defects in bulk crystals, placed in the middle of such stacks' channels, HSE06 gave a value for 43, and was 0.13 eV off on average (7% of the gap). That missed our marks, but beat predicting no change between like cases. Against 24 measured levels of transition metals placed likewise, HSE06 was 0.18 eV off on average (13% of the gap). That passed our check. Against 9 measured levels in insulators, which are less surely assigned, HSE06 gave a value for 7, and was 0.54 eV off on average (8% of the insulator's calculated gap), mostly too low. That missed our marks, but beat predicting no change between like cases. Against 36 measured valence offsets at insulators, HSE06 was 0.73 eV off on average (36% of their size), mostly too low. That missed our marks, but beat predicting no change between like cases. HSE06's isotropic hyperfine couplings were a median of 22% from 9 measured ones. That missed our marks, but beat predicting no change between like cases."}], "members": [{"member": "Mo: a dangling bond on O, backed by two Hf, with monolayer MoS₂", "note": "At mid-gap HSE06 has the charge −1 when bare, and 0 with the passivant.", "HSE06": -2.27, "HISS": -2.43, "r²SCAN": -1.96}, {"member": "W: a dangling bond on O, backed by two Hf, with monolayer WS₂", "note": "At mid-gap HSE06 has the charge −1 when bare, and 0 with the passivant.", "HSE06": -1.86, "HISS": -1.97, "r²SCAN": -1.61}], "agreement": {"margin": 0.05, "all methods": {"on_each_member's_sign": {"agree": 2, "disagree": 0}, "on_each_pair's_order": {"agree": 1, "disagree": 0}}, "HISS against HSE06": {"on_each_member's_sign": {"agree": 2, "disagree": 0}, "on_each_pair's_order": {"agree": 1, "disagree": 0}, "mean_difference": -0.135, "mean_absolute_difference_as_percent_of_the_mean_size": 6.5, "mean_absolute_difference_in_changes_between_members_as_percent_of_their_mean_size": 12.2}, "r²SCAN against HSE06": {"on_each_member's_sign": {"agree": 2, "disagree": 0}, "on_each_pair's_order": {"agree": 1, "disagree": 0}, "mean_difference": 0.28, "mean_absolute_difference_as_percent_of_the_mean_size": 13.6, "mean_absolute_difference_in_changes_between_members_as_percent_of_their_mean_size": 14.6}}}]}